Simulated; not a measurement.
{"formula": "Ca2LaRuO6", "space_group": "Pc", "property": "Mössbauer parameters", "of": {"nucleus": "99Ru"}, "method": {"name": "r²SCAN", "program": "dft", "known_error": "In our tests its isomer shifts missed 11 measured ones by 0.06 mm/s on average, of a range of 1.9."}, "notes": ["The parameters are for atoms at rest. Velocities are for the γ ray of 89.4 keV. The coupling is eQVzz, for the excited level's tabulated quadrupole moment Q of +231 mb (Stone, IAEA, INDC(NDS)-0833, 2021).", "The hyperfine field rests on the calculated magnetic order, leaves out its orbital and dipolar parts, which can be as large, and isn't given as a value. In our tests on two oxides, with parallel spins, it was 0.9 and 2.9 times the measured one.", "The isomer shift is against Ru metal, from the density at the nucleus by a straight line that is fitted to the measured shifts of 11 sites. Four of those are complex ions, which we calculated in salts of our own choice. We haven't compared this nucleus's calculated couplings with measured ones.", "The gradients are those of the magnetic state, whose order, uneven filling of the orbitals or slight distortion can give a site a gradient or an asymmetry that the structure's symmetry forbids.", "The gradient at Ru depends on how its open d shell is filled, which spin–orbit coupling, left out here, can change. In our tests on four salts of Fe with nearly degenerate d orbitals, the splittings were mostly 1.6 to 3 times too large.", "The remaining notes are on the crystal's structure and ground state.", "r²SCAN can choose the wrong magnetic order, or give one to a crystal that really has none."], "caution": "The crystal's structure or ground state is in some doubt; see the notes after the results.", "values": {"sites": {"Ru": {"isomer_shift_mm_per_s": 0.07, "quadrupole_coupling_mm_per_s": -0.13, "Vzz_1e21_V_per_m2": -1.71, "asymmetry": 0.56, "Vzz_axis": "towards a neighbouring O", "contact_hyperfine_field_T": null}}}, "structure": {"cell": {"a": 5.603, "b": 5.854, "c": 9.805, "beta": 124.66}, "sites": [["Ca", "2a", 0, 0.1905, 0], ["Ca", "2a", 0.2649, 0.2467, 0.7475], ["La", "2a", 0.5256, 0.305, 0.4938], ["Ru", "2a", 0.7631, 0.2497, 0.2453], ["O", "2a", 0.0978, 0.2018, 0.4751], ["O", "2a", 0.423, 0.2932, 0.0181], ["O", "2a", 0.5323, 0.0679, 0.2967], ["O", "2a", 0.6549, 0.4703, 0.8099], ["O", "2a", 0.8767, 0.0264, 0.6816], ["O", "2a", 0.9968, 0.4298, 0.1947]], "relaxed_in": "r²SCAN", "starting_structure": "a calculated one from the Materials Project"}, "ground_state": {"method": "r²SCAN", "program": "dft", "energy_above_hull_meV_per_atom": 0, "magnetic_order": "antiferromagnetic"}, "notes_on_the_results": {"notes": ["At Ru the calculation gives a contact hyperfine field of size 49.9 T.", "By Löwdin's projections, Ru's d orbitals hold 5.94 electrons, and dxy + dx²−y² − (dxz + dyz)/2 − dz² is −0.01, with z along the axis of Vzz. These counts move charge from anions to cations, so they compare only between sites with like neighbours, and to about 0.03 electron. A positive imbalance makes Vzz more positive, but uneven p orbitals, which aren't counted, often outweigh it.", "The remaining notes are on the crystal's structure and ground state.", "Without a U, the gap in r²SCAN of a compound with moments on an open d shell can be several times too narrow.", "The ground state leaves out spin–orbit coupling, which is strong on Ru, and can change or remove the moments, and with them the order and any gap."]}, "run_times": {"this_property": ["r²SCAN single point with electric field gradients (40 atoms, 96 k-points, spin-polarised): 70 s on 16 vCPUs (AMD EPYC).", "r²SCAN single point (40 atoms, 96 k-points, spin-polarised): 87 s on 16 vCPUs (AMD EPYC).", "Together these used 42 vCPU-minutes."]}}